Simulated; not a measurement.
{"formula": "BiGaAl2S6", "space_group": "C2/c", "property": "electronic permittivity and Born charges", "method": {"name": "HSE06 perturbation theory, with the ions held, on the structure from r²SCAN+rVV10", "program": "dft", "known_error": "In our tests of HSE06 on 19 crystals without moments, the electronic permittivity was typically 2% from the measured one, and at worst 35% too low."}, "notes": ["The indices and the reflectance, at normal incidence, hold well below the gap and above the vibrations, and the polarisability is by Clausius and Mossotti's relation. A single permittivity is a mean over directions, and the single index and the reflectance follow from the mean electronic permittivity. The principal indices are listed lowest first, and the birefringence is their spread.", "Tensors have x along a and y in the plane of a and b, and a Born tensor is that of the atom at its site's listed position, with a row for each direction of the field. An element's sites are numbered in the structure's order.", "The structure's stability wasn't tested in HSE06.", "The values leave out spin–orbit coupling.", "The remaining notes are on the crystal's structure and ground state.", "Without spin–orbit coupling, the gap in r²SCAN+rVV10 of a compound of Pb, Bi or Po can be far wider than the real one, as it is in PbTe and Bi₂Te₃.", "With spin–orbit coupling a gap in r²SCAN+rVV10 is usually too narrow, so it needn't be nearer the real one than the gap without."], "structure": {"cell": {"a": 12.534, "b": 12.477, "c": 6.73, "beta": 112.03}, "sites": [["Bi", "4e", 0, 0.0899, 0.25], ["Ga", "4e", 0, 0.8161, 0.25], ["Al", "8f", 0.0802, 0.4148, 0.1289], ["S", "8f", 0.1195, 0.43, 0.4915], ["S", "8f", 0.1253, 0.2528, 0.0636], ["S", "8f", 0.1287, 0.0685, 0.688]], "relaxed_in": "r²SCAN+rVV10", "starting_structure": "a calculated one from the Alexandria database"}, "values": {"electronic_permittivity": 5.31, "refractive_index": 2.3, "principal_refractive_indices": [2.101, 2.328, 2.468], "birefringence": 0.367, "reflectance_below_the_gap": 0.156, "electronic_polarisability_Å3_per_formula_unit": 34.3, "electronic_permittivity_tensor": [[4.64, 0, -0.57], [0, 5.42, 0], [-0.57, 0, 5.87]], "born_charges_e": [{"site": "Bi", "mean": 4.11, "tensor": [[2.54, 0, -1.69], [0, 4.01, 0], [-1.5, 0, 5.77]]}, {"site": "Ga", "mean": 2.28, "tensor": [[1.28, 0, -0.27], [0, 2.62, 0], [-0.35, 0, 2.95]]}, {"site": "Al", "mean": 2.68, "tensor": [[2.37, 0.24, -0.05], [-0.53, 3.28, 0.32], [-0.26, -0.18, 2.4]]}, {"site": "S1", "mean": -1.72, "tensor": [[-1.54, 0.26, 0.24], [0.04, -1.67, -0.56], [0.41, -0.63, -1.96]]}, {"site": "S2", "mean": -1.92, "tensor": [[-0.96, -0.47, 0.22], [-0.31, -2.93, -0.42], [0.18, -0.22, -1.88]]}, {"site": "S3", "mean": -2.23, "tensor": [[-1.77, -0.42, 0.56], [-0.24, -2.0, 0.13], [0.6, 0.54, -2.92]]}]}, "ground_state": {"method": "r²SCAN+rVV10", "program": "dft", "energy_above_hull_meV_per_atom": 82, "magnetic_order": "none"}, "notes_on_the_results": {"notes": ["Light that passes straight through the layers has indices of 2.328 and 2.468, which differ by 0.140."]}, "run_times": {"this_property": ["HSE06 single point (20 atoms, 12 k-points): 18 s on 16 vCPUs (AMD EPYC).", "HSE06 DFPT permittivity and Born charges with their ground state (20 atoms, 12 k-points, further k-points of its own for the field's response): 71 s on 32 vCPUs (AMD EPYC).", "Together these used 43 vCPU-minutes."]}}